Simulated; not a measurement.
{"formula": "La3Ir2Zn3", "space_group": "Cmcm", "property": "orbital make-up of the electronic states", "method": {"name": "r²SCAN, with Löwdin's projections of the states", "program": "our DFT code", "known_error": "In our tests on 61 crystals, our DFT code and VASP agreed within 0.05 eV on a centre and 1 point on a share nine times in ten, but another choice of orbitals often changes a share by 10 to 60% of itself, and typically moves a centre by 0.1 eV, or by 0.3 for an early metal's d and 0.7 for a metal's p."}, "notes": ["Our DFT code projects the states on free atoms' orbitals, made orthogonal by Löwdin's method, and our own script averages over energy, so counts and shares are approximate.", "A shell's centre is the mean energy of the middle 80% of its filled states, over all its element's atoms, and its marks are the means around their 10% and 90% points. Its count includes its share of the bonds, so a formally empty shell has one too.", "In our tests against measurement (in arXiv:1505.05245 and arXiv:2007.11150), r²SCAN put the d states of Zn and Cd 1.6 to 3.2 eV too high.", "Energies are from the Fermi level, and states are counted down to −12 eV, or −17 for La 5d and Zn 3d. A shell may have gaps between its marks, so its centre is a mean and needn't be a level. Weight in a distant band can pull a mark far out, and the centre too.", "Densities of states are of both spins, and are converged to about 5%, except beside narrow peaks and in dips. Those at the Fermi level are averaged over about 0.1 eV, so beside a steep edge they take in its tail.", "The rest of the states lies in shells that aren't named, such as most elements' outer s, or in no orbital, as between the atoms. Most metals' empty p shells aren't projected on, so their neighbours' counts and shares take in part of that weight.", "The d shell of La is wide enough to take in part of the neighbours' states, so its weight in the filled states and at the Fermi level can be too high.", "The f shell of La is empty in the free atom, so its count is mixed in from other states, and its weight in the filled states and at the Fermi level depends much on the projection.", "These states are calculated without spin–orbit coupling, which would split Ir 5d."], "structure": {"cell": {"a": 4.126, "b": 10.692, "c": 16.467}, "sites": [["La", "4c", 0, 0.1621, 0.25], ["La", "8f", 0, 0.4371, 0.1028], ["Ir", "8f", 0, 0.2695, 0.6167], ["Zn", "4c", 0, 0.8662, 0.25], ["Zn", "8f", 0, 0.161, 0.0327]], "relaxed_in": "r²SCAN", "starting_structure": "a calculated one from the Alexandria database"}, "values": {"filled_shells": {"La 5d": {"electrons_per_atom": 2.4, "centre_eV": -2.27, "lower_mark_eV": -5.3, "upper_mark_eV": -0.3}, "La 4f": {"electrons_per_atom": 0.2, "centre_eV": -1.65, "lower_mark_eV": -4.0, "upper_mark_eV": -0.2}, "Ir 5d": {"electrons_per_atom": 8.3, "centre_eV": -2.37, "lower_mark_eV": -3.8, "upper_mark_eV": -1.3}, "Zn 3d": {"electrons_per_atom": 9.9, "centre_eV": -7.26, "lower_mark_eV": -7.4, "upper_mark_eV": -7.1}}, "states_at_the_fermi_level_per_eV_per_atom": 0.7, "mean_states_per_eV_per_atom_in_ranges_from_the_fermi_level": {"−1.5 to 0 eV": 0.53, "−0.3 to 0 eV": 0.65, "0 to 0.3 eV": 0.62, "0 to 1.5 eV": 0.79}, "shares_at_the_fermi_level_percent": {"La 5d": 53, "Ir 5d": 13, "La 4f": 6, "Zn 3d": 1, "the rest": 28}, "states_at_the_fermi_level_per_eV_per_atom_of_its_element": {"La 5d": 0.98, "La 4f": 0.11, "Ir 5d": 0.35, "Zn 3d": 0.012}}, "ground_state": {"method": "r²SCAN", "program": "our DFT code", "energy_above_hull_meV_per_atom": 25, "magnetic_order": "none"}, "notes_on_the_results": {"notes": ["Within 1.5 eV of the Fermi level the density of states, per eV and atom and averaged over about 0.1 eV, is highest (1.03) at +1.35 eV. Within 1.5 eV of the Fermi level it is lowest (0.29) at −1.15 eV."]}, "run_times": {"this_property": ["Our DFT code, r²SCAN single point with density of states (16 atoms, 243 k-points, 1,156-point k-mesh for the density of states): 82 s on 16 vCPUs (AMD EPYC)."]}}